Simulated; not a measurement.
{"formula": "PuRh3", "space_group": "Pm-3m", "property": "orbital make-up of the electronic states", "method": {"name": "r²SCAN, with Löwdin's projections of the states", "program": "our DFT code", "known_error": "In our tests on 61 crystals, our DFT code and VASP agreed within 0.05 eV on a centre and 1 point on a share nine times in ten, but another choice of orbitals often changes a share by 10 to 60% of itself, and typically moves a centre by 0.1 eV, or by 0.3 for an early metal's d and 0.7 for a metal's p."}, "notes": ["Our DFT code projects the states on free atoms' orbitals, made orthogonal by Löwdin's method, and our own script averages over energy, so counts and shares are approximate.", "A shell's centre is the mean energy of the middle 80% of its filled states, over all its element's atoms, and its marks are the means around their 10% and 90% points. Its count includes its share of the bonds, so a formally empty shell has one too.", "Energies are from the Fermi level, and states are counted down to −12 eV, or −17 for Pu 6d. A shell may have gaps between its marks, so its centre is a mean and needn't be a level. Weight in a distant band can pull a mark far out, and the centre too.", "In reality the 5f states of Pu are much changed by spin–orbit coupling and by correlation, which are left out, so their figures are only a rough guide.", "Densities of states are of both spins, and are converged to about 5%, except beside narrow peaks and in dips. Those at the Fermi level are averaged over about 0.1 eV, so beside a steep edge they take in its tail.", "The rest of the states lies in shells that aren't named, such as most elements' outer s, or in no orbital, as between the atoms. Most metals' empty p shells aren't projected on, so their neighbours' counts and shares take in part of that weight.", "The d shell of Pu is wide enough to take in part of the neighbours' states, so its weight in the filled states and at the Fermi level can be too high.", "The remaining notes are on the crystal's structure and ground state.", "A partly filled 5f shell has several states in r²SCAN, and a calculation can end in one that is up to 0.1 eV per atom above the lowest, with another gap and another ranking of the magnetic orders. In our tests, r²SCAN's volumes for metals with moments on plutonium ran from 6% too small to 10% too large.", "The ground state's moments on plutonium are the spins alone, without the orbital moments that spin–orbit coupling brings. The real moments on plutonium, and their order, may be quite different, and in many such metals they vanish.", "DFT can miss strong correlation in the 5f bands of plutonium, so the real states at the Fermi level may be quite different.", "r²SCAN can give a metal moments that are too large, or that the real one lacks, and can choose the wrong order."], "structure": {"cell": {"a": 4.018}, "sites": [["Pu", "1a", 0, 0, 0], ["Rh", "3c", 0, 0.5, 0.5]], "relaxed_in": "r²SCAN", "starting_structure": "a measured one from the Crystallography Open Database"}, "values": {"filled_shells": {"Pu 6d": {"electrons_per_atom": 2.8, "centre_eV": -3.15, "lower_mark_eV": -4.8, "upper_mark_eV": -0.8}, "Pu 5f": {"electrons_per_atom": 5.1, "centre_eV": -1.45, "lower_mark_eV": -3.2, "upper_mark_eV": -0.6}, "Rh 4d": {"electrons_per_atom": 8.2, "centre_eV": -2.6, "lower_mark_eV": -4.4, "upper_mark_eV": -0.9}}, "states_at_the_fermi_level_per_eV_per_atom": 0.83, "mean_states_per_eV_per_atom_in_ranges_from_the_fermi_level": {"−1.5 to 0 eV": 1.51, "−0.3 to 0 eV": 0.76, "0 to 0.3 eV": 1.03, "0 to 1.5 eV": 0.95}, "shares_at_the_fermi_level_percent": {"Rh 4d": 67, "Pu 5f": 11, "Pu 6d": 11, "the rest": 11}, "states_at_the_fermi_level_per_eV_per_atom_of_its_element": {"Pu 6d": 0.35, "Pu 5f": 0.36, "Rh 4d": 0.74}}, "ground_state": {"method": "r²SCAN", "program": "our DFT code", "energy_above_hull_meV_per_atom": 0, "magnetic_order": "antiferromagnetic"}, "notes_on_the_results": {"notes": ["Within 1.5 eV of the Fermi level the density of states, per eV and atom and averaged over about 0.1 eV, is highest (2.20) at +0.70 eV. It stays above half of that from +0.18 to +0.88 eV. Within 1.5 eV of the Fermi level it is lowest (0.11) at +1.35 eV."]}, "run_times": {"this_property": ["Our DFT code, r²SCAN single point with density of states (8 atoms, 324 k-points, 2,304-point k-mesh for the density of states, spin-polarised): 47 s on 16 vCPUs (AMD EPYC)."]}}